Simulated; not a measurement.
{"formula": "Lu5Si3", "space_group": "P6_3/mcm", "property": "relaxed structure and ground state", "method": {"name": "r²SCAN", "program": "dft", "in_general": "The crystal is relaxed with density functional theory in a plane-wave PAW code, using r²SCAN, a meta-GGA functional, with spin. DFT starts from a learned potential's guess (PET-MAD or PET-OMat) where that lies near the starting structure, and from the starting structure too where the guess goes far. A few collinear magnetic orders are tried wherever a moment survives, and the relaxation keeps the starting symmetry unless such an order lowers it. All this is at 0 K, for perfectly ordered crystals, without zero-point energy, spin–orbit coupling, a Hubbard U or long-range dispersion forces."}, "structure": {"cell": {"a": 8.187, "c": 6.13}, "sites": [["Lu", "4d", "1/3", "2/3", 0], ["Lu", "6g", 0.2419, 0, 0.25], ["Si", "6g", 0.6056, 0, 0.25]], "relaxed_in": "r²SCAN", "starting_structure": "a measured one from the Crystallography Open Database", "before_relaxation": {"space_group": "P6_3/mcm", "cell": {"a": 8.2, "c": 6.142}, "sites": [["Lu", "4d", "1/3", "2/3", 0], ["Lu", "6g", 0.2412, 0, 0.25], ["Si", "6g", 0.6045, 0, 0.25]]}}, "values": {"volume_Å3_per_atom": 22.24, "density_g_per_cm3": 8.95, "formation_energy_eV_per_atom": -0.762, "cohesive_energy_eV_per_atom": 5.22, "band_gap_eV": 0.0, "magnetic_order": "none"}, "measured": ["Measured at an unlisted temperature: a = 8.200 Å and c = 6.142 Å (Zeitschrift für Naturforschung B 59, 969, 2004; COD 7222809). The relaxed volume is 0.5% smaller. In the measured cell, the relaxed fractional coordinates put every atom within 0.01 Å of its measured place."], "notes_on_the_results": {"notes": ["Relaxed Lu₅Si₃: space group P6_3/mcm, 16 atoms in the primitive cell, 22.24 Å³ per atom, 8.95 g/cm³", "Neighbours: Lu1 has 6 Si at 2.95 Å and 8 Lu (2 at 3.06 and 6 at 3.52 Å). Lu2 has 5 Si (2 at 2.82, 1 at 2.98 and 2 at 3.31 Å) and 10 Lu (2 at 3.43, 4 at 3.52 and 4 at 3.65 Å). Si has 9 Lu at 2.82 to 3.31 Å. The shortest Si–Si distance is 3.52 Å.", "Formation energy: −0.762 eV per atom, from hcp Lu (space group P6_3/mmc, ferromagnetic in r²SCAN, unlike the real metal; the moments lower it by about 25 meV per atom) and Si (space group Fd-3m).", "Cohesive energy: 5.22 eV per atom, from free atoms. The elements' own are Lu 4.33, Si 4.67. The calculated values leave out spin–orbit coupling, which lowers the cohesive energy of this crystal by 0.10 eV per atom, to 5.12. That estimate has only the changes in the elements' own cohesive energies.", "Magnetism: no moments. No lower state came from starting with parallel or opposed spins.", "Band gap (r²SCAN): none, so it is a metal. The density of states at the Fermi level, averaged over about 0.1 eV, is 0.46 per eV per atom."]}, "run_times": {"this_calculation": ["The learned potential PET-MAD, first guess at the structure, which DFT may not use (16 atoms): 11 s on 4 vCPUs (AMD EPYC).", "r²SCAN single point, 8 runs (16 atoms): from 23 s (150 k-points, light settings) to 56 s (150 k-points, spin-polarised, light settings) on 4 vCPUs (Intel Xeon), summing to 5.3 min.", "r²SCAN single point, 4 runs (spin-polarised, light settings): from 19 s (16 atoms, 150 k-points) to 65 s (32 atoms, 108 k-points) on 16 vCPUs, summing to 2.4 min.", "r²SCAN relaxation (16 atoms, 150 k-points, 5 steps): 10 s on 16 vCPUs (AMD EPYC).", "r²SCAN single point with band energies (16 atoms, 175 k-points, bands at 78 k-points): 22 s on 16 vCPUs (Intel Xeon).", "Together these used 69 vCPU-minutes."]}}